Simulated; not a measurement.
{"formula": "Ba(N3)2", "space_group": "P2_1/m", "property": "the electronic and static permittivities, Born charges and optical vibrations at Γ", "method": {"name": "the dielectric response, starting from the crystal as relaxed in revPBE+D3", "program": "our DFT code", "run_in": "revPBE+D3", "as_run": ["Our DFT code calculated the response to a field and the vibrations at Γ by perturbation theory in revPBE+D3, for the relaxed crystal."], "by_quantity": ["birefringence: revPBE+D3, of the electrons alone, at long wavelengths; in size", "refractive index: revPBE+D3, of the electrons alone, at long wavelengths"], "in_general": "Perturbation theory gives the electronic permittivity and, except in most magnets, the Born charges. Where it can't take the ground state's functional, another stands in. Harmonic vibrations give the ions' part. Against measurements, r²SCAN's electronic permittivity was typically 5% off (HSE06's 2%), at worst 31% high or 66% low, and the top frequency 3%. Across 120 crystals, r²SCAN's static permittivity was typically 4% off below 20, and 21% above. Our DFT code gives the electrons' response and force constants. A repeat uses VASP. Our own scripts take slopes where runs give only forces or Berry phases, impose symmetry and sum rules, find the modes, and apply Gonze and Lee's formulas."}, "notes": ["Our DFT code calculated the response to a field and the vibrations at Γ by perturbation theory in revPBE+D3, for the relaxed crystal."], "structure": {"cell": {"a": 5.521, "b": 4.395, "c": 9.809, "beta": 99.54}, "sites": [["Ba", "2e", 0.1704, 0.25, 0.2178], ["N", "2e", 0.1413, 0.25, 0.9047], ["N", "2e", 0.3515, 0.25, 0.8911], ["N", "2e", 0.5602, 0.25, 0.8801], ["N", "2e", 0.7127, 0.25, 0.3397], ["N", "2e", 0.7444, 0.25, 0.4621], ["N", "2e", 0.7754, 0.25, 0.5848]], "relaxed_in": "revPBE+D3", "starting_structure": "a measured one from the Crystallography Open Database"}, "values": {"electronic_permittivity": 2.97, "static_permittivity": 8.0, "refractive_index": 1.724, "birefringence": 0.325, "lowest_optical_vibration_at_Γ_in_cm⁻¹": 44, "highest_vibration_at_Γ_without_the_longitudinal_shift_in_cm⁻¹": 2146, "highest_vibration_at_Γ_with_the_longitudinal_shift_in_cm⁻¹": 2182}, "notes_on_the_results": {"notes": ["Electronic permittivity ε∞, with the ions held: 2.37 along b, and from 3.06 to 3.48 in the plane of a and c, with a mean of 2.97. Well below the gap and above the vibrations, the mean gives a refractive index of 1.724, and the birefringence is 0.325.", "Born charges in e, as means over directions, with their range over an element's sites: Ba +2.92, N −1.52 to +1.26.", "Static permittivity, with the ions free and the cell held: 5.96 along b, and from 8.44 to 9.51 in the plane of a and c, with a mean of 7.97. Of the 5.00 that the ions add to the mean, 1.59 comes from the vibration at 131 cm⁻¹ (kinetic energy 69% N and 31% Ba), 1.50 from that at 110 cm⁻¹ (67% N and 33% Ba) and 0.62 from that at 110 cm⁻¹ (80% N and 20% Ba). The lowest vibration that adds 0.1 or more is at 96 cm⁻¹ (91% N), and adds 0.36. The polar vibrations' mean frequency, weighted by what each adds and taken over inverse squares, is 121 cm⁻¹.", "Optical vibrations at Γ, without the longitudinal shift, run from 44 to 2146 cm⁻¹, and number 39. The lowest one's kinetic energy is 75% Ba and 25% N, and the highest one's 100% N. With the field that a long polar wave brings, the highest frequency in any direction is 2182 cm⁻¹."]}, "run_times": {"this_calculation": ["Our DFT code, revPBE+D3 DFPT Γ-point phonons, permittivity and Born charges with their ground state (14 atoms, 48 k-points): 44 s on 16 vCPUs (AMD EPYC)."]}}